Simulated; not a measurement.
{"property": "local vibrational modes of a defect", "host": "germanium", "formula": "Ge", "defect": "C on a site of Ge paired with a vacancy of Ge", "symbol": "C_Ge–v_Ge", "charge": "-3", "space_group_of_the_host": "Fd-3m", "series": ["Local modes of C on a site of Ge paired with another defect, in germanium", "Local modes of C_Ge–v_Ge in germanium, by charge", "Local modes of C_Ge–v_Ge(-3) across hosts"], "method": "Every value is calculated by DFT, and not measured, in the plane-wave PAW program VASP 6.6.1, and is in the meta-GGA r²SCAN unless it's under another method's name. The cell has 64 sites, on the measured lattice (at 298 K, doi:10.1107/S0021889875010965), with a shifted 2×2×2 k-mesh, a cutoff of 500 eV and the PAW files C_GW_new and Ge_d. Its charge has a uniform background, and its forces no correction for that. Each run began with a rough one in PBEsol, from neutral atoms, whose mismatch in charge can set off a BRMIX warning there. The form and spin that it starts from were the lowest at this charge in HSE06, in a search of many sites, shapes and spins in our DFT code, on an earlier build, in which this charge is stable for some Fermi levels. That leaves out states whose carrier spreads into the host's bands. Such a search misses a lower form in about 4% of cases. r²SCAN relaxed that start, and moved the light atom (C#1) by ±0.02 Å along three axes. The other force constants began as the perfect supercell's in r²SCAN, with guessed springs for new bonds. Those that a local mode needs were then calculated, by further moves along it, until at least 95% of it lay along calculated moves. That analysis is by our own code. To compare methods, r²SCAN, the screened hybrid HSE06 and the GGAs PBEsol and RPBE were each set to relax the defect in a cell of 64 sites with one k-point, and to move it there along the highest of those modes, up to three (only the highest of a degenerate set), allowing for a small change in their shape. All keep that one lattice. Each method's own would change its values. There is no dispersion term, spin–orbit coupling, temperature or zero-point expansion of the lattice.", "lab_check": "For modes of heavier atoms, r²SCAN passed a check against 45 measured lines in semiconductors, with none in an oxide. It found no mode for one. Its harmonic values of the rest were 2.0% off on average and 9% at worst, and its changes between defects in one host were 8% off, with the right sign in 269 of the 270 that were over 3%. HSE06 was about 2% off, and PBEsol and RPBE 3 to 4% too low. Over both H and heavier atoms, 45 isotope shifts were 4.6% off. Most of the measured lines were read in abstracts, reviews and tables, and no mode in a gap of the host's bands was among them.", "known_error": "No larger cell was tried in this host. In silicon, a cell of this size with this k-mesh mostly gave wavenumbers up to 3% lower than one of 216 sites, and another structure for H beside Pt or Ag. Harder PAW files at 950 eV changed 115 defects' modes by 0.5% on average and 7% at most. Moving every atom changed three defects' by at most 0.2%. A mode near a band's edge can count as local in one cell and not in another, and one can be missed if it's weakly localised, above all in a gap, or if it lies mostly on a displaced neighbour. Under 1,000 cm⁻¹ HSE06's values, which come from its forces, are now and then rough. ", "definitions": "A local mode here lies outside the perfect crystal's phonon bands (over 1% above their top, or in a gap and 2.5% clear of them), and has at least 30% of its kinetic energy on the light atoms and their neighbours. The defect's other atoms may have modes of their own, which are given apart, and only where they were calculated and lie over 2% above the bands. The point group is that of the atoms within about 3 Å of the defect, to 0.05 Å. Modes that it makes degenerate are given as one, at their mean, since the cell's shape and its k-points can split them, and can lower the point group too. Wavenumbers are harmonic unless they're called anharmonic, and are for each element's commonest isotope. Whether a mode shows in infrared absorption or Raman scattering isn't calculated. A light atom's force constants and own wavenumbers are with every other atom held, along its three principal axes, and aren't lines of a spectrum. Its quartiles are those of the wavenumbers among which its kinetic energy along that axis is shared once all atoms move. Inside the host's bands these are rough, since they rest mostly on the perfect crystal's force constants, and are no sharp lines. A small v is a vacancy.", "notes": ["In the search this charge was stable over less than 0.15 eV of Fermi levels in HSE06 and not stable in r²SCAN, so it may not occur in equilibrium.", "In r²SCAN an empty level lies only 0.06 eV above a filled one of the same spin, which can soften its modes too much."], "structure_in_r²SCAN": {"shape": "One C lies 0.51 Å from a 4-fold site of Ge, with 3 Ge at 1.98 Å. A 4-fold site of Ge is empty, 2.96 Å from the C.", "point_group": "C3v", "atoms_Å": {"C#1": "0.000 0.000 0.000", "Ge#2": "1.449 0.952 0.956", "Ge#3": "-0.956 0.953 -1.449", "Ge#4": "-0.953 -1.450 0.954"}, "largest_force_left_eV/Å": 0.004}, "electrons_in_r²SCAN": {"net_spin_μB": 1, "moments_in_the_atoms'_spheres_μB": {"C#1": 0.23}, "least_gap_within_one_spin_at_the_k_point_eV": 0.06, "energies_of_other_net_spins_above_it_unrelaxed_with_64_sites_and_one_k_point_eV": {"3 μB": 0.49}}, "top_of_the_host's_phonon_bands_in_r²SCAN": "297 cm⁻¹, from the force constants of a perfect cell of 216 sites.", "local_modes": [{"r²SCAN_wavenumber_cm⁻¹": 634, "degeneracy": 2, "split_in_this_cell_into_cm⁻¹": [634, 633], "lies": "113% above the host's phonon bands", "shares_of_its_kinetic_energy": {"C#1": 0.93, "Ge#2": 0.02, "Ge#3": 0.02, "Ge#4": 0.02}, "isotopes_in_r²SCAN": [{"change": "¹³C in place of ¹²C at C#1", "wavenumber_cm⁻¹": 610, "shift_cm⁻¹": -23.2}], "by_method_with_64_sites_and_one_k_point_cm⁻¹": {"r²SCAN": 629, "HSE06": 638, "PBEsol": 640, "RPBE": 633}, "methods'_range_as_%_of_their_mean": 1.6}], "light_atoms_in_r²SCAN": [{"atom": "C#1", "neighbours_Å": {"Ge#4": 1.98, "Ge#2": 1.98, "Ge#3": 1.98}, "principal_axes": [{"axis": "0.70 -0.01 0.71", "force_constant_eV/Å²": 16.6, "own_wavenumber_cm⁻¹": 613, "quartiles_cm⁻¹": [630, 630, 630]}, {"axis": "-0.42 -0.82 0.40", "force_constant_eV/Å²": 16.5, "own_wavenumber_cm⁻¹": 612, "quartiles_cm⁻¹": [630, 630, 630]}, {"axis": "-0.58 0.58 0.58", "force_constant_eV/Å²": 3.21, "own_wavenumber_cm⁻¹": 270, "quartiles_cm⁻¹": [230, 300, 300]}]}], "bonds_by_method_with_64_sites_and_one_k_point_Å": {"mean from C#1 to Ge#4, Ge#2 and Ge#3": {"r²SCAN": 1.993, "HSE06": 1.992, "PBEsol": 1.973, "RPBE": 1.984}}, "host_crystal": {"primitive_cell_Å": ["0.0000 2.8289 -2.8289", "-2.8285 -2.8288 0.0000", "0.0000 2.8289 2.8289"], "supercell_matrices": {"64 sites": [[2, 4, 2], [2, 0, 2], [2, 0, -2]]}}, "run_times": ["r²SCAN relaxation, force constants and local modes, in VASP, in the small cell, on a 2×2×2 k-mesh (63 atoms): 11,057 s on 32 vCPUs (AMD EPYC).", "r²SCAN relaxation and displacements, in VASP, in the small cell (63 atoms): 922 s on 32 vCPUs (AMD EPYC).", "HSE06 relaxation and displacements, in VASP, in the small cell (63 atoms): 2,204 s on 32 vCPUs (Intel Xeon).", "PBEsol relaxation and displacements, in VASP, in the small cell (63 atoms): 685 s on 32 vCPUs (AMD EPYC).", "RPBE relaxation and displacements, in VASP, in the small cell (63 atoms): 1,013 s on 32 vCPUs (Intel Xeon).", "r²SCAN single point at another spin, in VASP, in the small cell (63 atoms): 242 s on 32 vCPUs (AMD EPYC)."]}